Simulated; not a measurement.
{"formula": "SrYIrO6", "space_group": "P-31c", "property": "relaxed structure and formation energy", "method": {"name": "r²SCAN", "program": "Our DFT code, and our DFT code for spin–orbit coupling, in r²SCAN's locally collinear form", "known_error": "On oxides and halides in our tests, it missed measured formation enthalpies by 0.07 eV per atom and volumes by 1% on average. Its competing phases and elements may have used any of our builds. Put on one zero, their energies agreed within 0.13 meV per atom in nine of ten, but about one magnetic run in fifty ended in another state."}, "notes": ["A learned potential took the relaxation's first steps, and DFT finished it. No distortion of lower symmetry was looked for, except any that an order of spins or orbitals brings, so the crystal may be unstable against one.", "The values with spin–orbit coupling rest on a further run, with no atom moved and the spins started along c. All the others leave it out. In our tests on six compounds, our DFT code and VASP differed by 0.01 eV per atom on average in the coupling's effect on the formation energy.", "The hull is built from a list of measured and predicted phases of these elements, in the same method. Most of those were relaxed by a learned potential and then loosely by DFT, which in a few left the potential's cell as it was.", "In our tests the cohesive energies of 22 transition metals missed by 0.4 eV per atom on average, and a compound carries its elements' errors in proportion.", "The states at the Fermi level are averaged over about 0.1 eV.", "The formation energy is relative to fcc Sr (ferromagnetic in r²SCAN, unlike the real metal; the moments lower that metal by about 8 meV per Sr atom), hcp Y (ferromagnetic in r²SCAN, unlike the real metal; the moments lower that metal by about 40 meV per Y atom), fcc Ir and O₂ molecules.", "Our list of phases has no other structure of this formula, so none was compared.", "Without a U, r²SCAN can turn an insulating oxide or halide with moments into a metal.", "The magnetic orders were compared without spin–orbit coupling, which is strong on Ir, and can change which is lowest.", "r²SCAN can give a metal moments that are too large, or that the real one lacks, and can choose the wrong order."], "caution": "Some of these results are doubtful; see the notes after them.", "values": {"formation_energy_eV_per_atom": -2.067, "energy_above_hull_meV_per_atom": 116, "cohesive_energy_eV_per_atom": 5.41, "band_gap_eV": 0.0, "states_at_fermi_level_per_eV_per_atom": 0.5, "unenhanced_sommerfeld_coefficient_mJ_per_K2_per_mol_of_atoms": 1.19, "density_g_per_cm3": 5.69, "volume_Å3_per_atom": 15.07, "magnetic_order": "ferromagnetic", "kind_of_order_is_decided_in_this_method": true, "net_moment_μB_per_formula_unit": 2.0, "formation_energy_with_spin_orbit_eV_per_atom": -2.078, "band_gap_with_spin_orbit_eV": 0.0, "states_at_fermi_level_with_spin_orbit_per_eV_per_atom": 0.53, "dimensions_of_bonding": 3, "is_polar": false, "nearest_neighbours_Å": {"Ir–O": 1.9, "Y–O": 2.24, "Sr–O": 2.52}, "neighbours": {"Sr": "6 O at 2.52 Å [SrO₆ octahedron]", "Y": "6 O at 2.24 Å [YO₆ octahedron, angles 71 to 99°]", "Ir": "6 O at 1.90 Å [IrO₆ octahedron]", "O": "1 Ir at 1.90 Å, 1 Y at 2.24 Å and 1 Sr at 2.52 Å"}, "shortest_distances_of_other_pairs_Å": {"Y–Ir": 3.2}, "lowest_mixture_of_other_formulas": [{"formula": "Sr3Ir2O9", "space_group": "Cm", "share_of_atoms": 0.415, "formation_energy_eV_per_atom": -1.89, "structure_is_from": "our own calculations"}, {"formula": "Y6IrO12", "space_group": "R-3", "share_of_atoms": 0.352, "formation_energy_eV_per_atom": -3.258, "structure_is_from": "Alexandria"}, {"formula": "Sr4Ir6O19", "space_group": "I23", "share_of_atoms": 0.161, "formation_energy_eV_per_atom": -1.56, "structure_is_from": "Alexandria"}, {"formula": "O2", "space_group": "C2/m", "share_of_atoms": 0.072, "formation_energy_eV_per_atom": -0.028, "structure_is_from": "the Materials Project"}], "energy_above_that_mixture_meV_per_atom": 116}, "structure": {"cell": {"a": 5.551, "c": 10.167}, "sites": [["Sr", "2b", 0, 0, 0], ["Y", "2c", "1/3", "2/3", 0.25], ["Ir", "2d", "2/3", "1/3", 0.25], ["O", "12i", 0.0463, 0.3907, 0.644]], "relaxed_in": "r²SCAN", "before_relaxation": {"source": "a calculated one from the Alexandria database", "space_group": "P-31c", "cell": {"a": 5.602, "c": 10.351}, "sites": [["Sr", "2b", 0, 0, 0], ["Y", "2c", "1/3", "2/3", 0.25], ["Ir", "2d", "2/3", "1/3", 0.25], ["O", "12i", 0.0448, 0.3889, 0.6443]]}}, "notes_on_the_results": {"notes": ["Through its 6 O, Sr shares corners with 6 Y and 6 Ir. Through its 6 O, Y shares edges with 3 Ir, and corners with 6 Sr. Through its 6 O, Ir shares edges with 3 Y, and corners with 6 Sr.", "The Ir ions lie on a symmetry axis and, by a rough count from the net moment, may have their d level partly filled. Uniform strains that split it led to no clearly lower state, but no run started from a Jahn–Teller distortion that alternates from ion to ion. So r²SCAN could have missed a gap that needs such a distortion, or an order of the orbitals or charges.", "With spin–orbit coupling, Ir's spin density can point many ways within each atom, and r²SCAN has no unique form for that. The run with it takes the locally collinear form, which follows the spin's direction at each point. The gap and Ir's spin can depend strongly on that choice, and on the code. The projected form, which is our DFT code's default and takes only the spin along one axis, tends to give narrower gaps, and the multicollinear form wider ones. None is known to be the most accurate. We haven't tested this form's energies or densities of states against another code."]}, "run_times": {"relaxation_and_ground_state": ["The learned potential PET-MAD, first guess at the structure, which DFT may not use (18 atoms): 13 s on 4 vCPUs (AMD EPYC).", "Our DFT code, r²SCAN single point, 3 runs (18 atoms): from 11 s (144 k-points, light settings) to 17 s (48 k-points, spin-polarised) on 4 vCPUs (AMD EPYC), summing to 40 s.", "Our DFT code, r²SCAN single point, 11 runs (spin-polarised): from 8 s (18 atoms, 144 k-points, light settings) to 35 s (36 atoms, 192 k-points) on 16 vCPUs (AMD EPYC), summing to 3.5 min.", "Our DFT code, r²SCAN relaxation, 3 runs (18 atoms, spin-polarised): from 20 s (196 k-points, 6 steps) to 37 s (360 k-points, 2 steps) on 16 vCPUs (AMD EPYC), summing to 83 s.", "Our DFT code, r²SCAN single point with band energies, 2 runs (18 atoms, 384 k-points, spin-polarised): 17 s (bands at 9 k-points) and 41 s (bands at 123 k-points) on 16 vCPUs (AMD EPYC).", "Our DFT code, r²SCAN single point (18 atoms, 75 k-points, with the density of states on a finer mesh, spin-polarised): 38 s on 16 vCPUs (Intel Xeon).", "Our DFT code, r²SCAN+SOC single point (18 atoms, 75 k-points, with the density of states on a finer mesh): 1.8 min on 16 vCPUs (Intel Xeon).", "Together these used 2.3 vCPU-hours."]}}